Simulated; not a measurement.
{"formula": "Cs3La2CeTe6", "space_group": "C2/m", "property": "magnetic ground state among collinear orders", "method": {"name": "r²SCAN+rVV10", "program": "dft", "known_error": "On compounds of Ce, Yb and the actinides in our tests, it told rightly whether a magnet has a net moment or is an antiferromagnet in 29 of 41, and gave moments to 30 of 43 that have no magnetic order. Its competing phases and elements may have used any of our builds. Put on one zero, their energies agreed within 0.13 meV per atom in nine of ten, but about one magnetic run in fifty ended in another state."}, "notes": ["The moments are spins alone, and a site's is that within a sphere whose radius is about 0.4 of its atom's shortest bond.", "The values with spin–orbit coupling rest on a further run, with no atom moved and the spins started along c. All the others leave it out. A small change in Ce's spin doesn't show that the coupling matters little.", "r²SCAN leaves the 4f electron of trivalent Ce at the Fermi level, which can make an insulator a metal. A partly filled 4f shell has several states in r²SCAN, and a calculation can end in one that is up to 0.1 eV per atom above the lowest.", "The moment on Ce is the spin alone, without the orbital moment, which opposes the spin and is usually larger."], "caution": "Some of these results are doubtful; see the notes after them.", "values": {"magnetic_order": "ferromagnetic", "kind_of_order_is_decided_in_this_method": false, "net_moment_μB_per_formula_unit": 1.0, "magnetisation_T": 0.023, "site_moments_μB": {"Ce": 1.04}, "with_spin_orbit": {"sizes_of_spin_moments_μB": {"Ce": 1.03}, "net_spin_moment_μB_per_formula_unit": 0.99}, "without_it_on_the_same_k_points": {"sizes_of_spin_moments_μB": {"Ce": 1.04}, "net_spin_moment_μB_per_formula_unit": 1.0}}, "structure": {"cell": {"a": 8.167, "b": 14.145, "c": 9.261, "beta": 107.1}, "sites": [["Cs", "2a", 0, 0, 0], ["Cs", "4g", 0, 0.3326, 0], ["La", "4h", 0, 0.1666, 0.5], ["Ce", "2d", 0, 0.5, 0.5], ["Te", "4i", 0.2351, 0, 0.6983], ["Te", "8j", 0.2315, 0.3345, 0.6979]], "relaxed_in": "r²SCAN+rVV10", "starting_structure": "a calculated one from the Alexandria database"}, "ground_state": {"method": "r²SCAN+rVV10", "program": "dft", "energy_above_hull_meV_per_atom": 0}, "notes_on_the_results": {"notes": ["The magnetic order is undecided, since the lowest states are too close to rank with confidence. One of them has opposed spins and no net moment, and the values are for another. The spins lie 8.2 Å or more apart and hardly couple, so they would be paramagnetic at all but the lowest temperatures.", "This is the lowest state found from seven collinear starts. With the full k-points, and relaxed only where that promised a gain, the best other state, in which the share of Ce–Ce pairs that are opposed is 2/3 at 8.17 Å and none at 9.26 Å, lies within 0.1 meV per Ce of it.", "Beside the open 4f shell of trivalent Ce, the gap in r²SCAN+rVV10 usually opens at the 4f levels, and one of this size was typically a third of HSE06's in our tests."]}}